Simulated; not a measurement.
{"formula": "SrLa5", "space_group": "P4/mmm", "property": "optical response and colour of a metal", "method": {"name": "r²SCAN", "program": "dft", "known_error": "In our tests on 21 metals, its reflectance near 633 nm missed the measured one by 4 percentage points in the median, but by 19 to 28 in copper, TiN and AuAl₂, and in an earlier test by 38 in VN."}, "notes": ["The spectrum is that of independent particles, without local fields or spin–orbit coupling. The free electrons' damping isn't calculated, but taken as 0.1 eV. The transitions between bands are smeared by 0.1 eV, and their lifetimes, which would smooth peaks and dips, are left out.", "A reflectance is a flat surface's at normal incidence, and the colour is that of its mirror reflection in daylight. They and ε are means over polarisations. The film is free-standing and has that mean ε, and the sunlight is AM1.5G. The sphere is far smaller than the wavelength, and a value for a range is a mean over photon energy.", "These are the figures of the magnetic order that is given, and can change much with that order. The plasma energy and colour can be far off if the moments are false. r²SCAN misplaces the f levels of La, so the transitions from or to them are unreliable.", "The lowest plasmon is taken as the first energy at which ε₁ rises through zero with an ε₂ under 2, or under 5 if that zero is sharp. The strongest peak of energy loss can lie far higher. Over 8 eV ε₁ often grazes zero, so the plasmon can be many eV wide, and another zero could have counted. Its energy hasn't been tested against measurement.", "The remaining notes are on the crystal's structure and ground state.", "r²SCAN can give a metal moments that are too large, or that the real one lacks, and can choose the wrong order."], "structure": {"cell": {"a": 3.814, "c": 17.013}, "sites": [["Sr", "1a", 0, 0, 0], ["La", "1d", 0.5, 0.5, 0.5], ["La", "2g", 0, 0, 0.3446], ["La", "2h", 0.5, 0.5, 0.1939]], "relaxed_in": "r²SCAN", "starting_structure": "a calculated one from the Alexandria database"}, "values": {"unscreened_plasma_energy_of_free_electrons_eV": 2.13, "least_unscreened_plasma_energy_over_polarisations_eV": 0.85, "polarisation_of_plasmon_and_onset": "across c", "lowest_plasmon_eV": 9.23, "interband_onset_eV": null, "reflectance_percent": {"450 nm": 66, "550 nm": 64, "633 nm": 64, "650 nm": 64}, "permittivity_at_633_nm": {"ε1": -9.1, "ε2": 21}, "interband_ε2": {"0.5 eV": 57, "0.75 eV": 51, "1 eV": 51, "1.25 eV": 43, "1.5 eV": 33, "2 eV": 20, "3 eV": 7.6, "5 eV": 2.4}, "plasmonic_quality_−ε1/ε2_at_633_nm": 0.44, "colour_CIELAB": {"L*": 84, "a*": 1, "b*": -2, "C*": 2}, "sunlight_absorbed_by_an_opaque_piece_percent": 35, "daylight_through_a_10_nm_film_percent": 23, "width_of_hyperbolic_range_eV": 0.0, "absorption_of_a_small_sphere_in_water_um2_per_um3": {"400 to 700 nm": 18, "700 to 1350 nm": 3.9}, "mean_interband_ε2_from_800_to_2500_nm": 47}, "ground_state": {"method": "r²SCAN", "program": "dft", "energy_above_hull_meV_per_atom": 15, "magnetic_order": "antiferromagnetic"}, "notes_on_the_results": {"notes": ["The free electrons' plasma energy is 2.13 eV (2.5 across c and 0.8 along c). The plasmon is given for light polarised across c, where the crystal conducts best. That polarisation's ε₁ first rises through zero at 0.33 eV, but with an ε₂ of 71 that is too damped to count as a plasmon. The lowest zero that is sharp, or has little loss, is the plasmon at 9.23 eV.", "For light polarised across c, the ε₂ of the transitions between bands is already over 1 at 0.3 eV, the lowest energy that is looked at, so no onset is given. A clear window, in which it stays under 1 just above the plasmon, is looked for only where the plasmon lies under 5 eV.", "The absorption of a small sphere of it in water has no strong, clear peak between 0.5 and 5 eV, but rises to 208 μm² per μm³ by 5 eV. The sphere's plasmon needs ε₁ near −3.5 and a small ε₂.", "From 1.10 eV to 1.24 eV, ε₁ is negative for one polarisation and positive for another. But to count as hyperbolic it has to be larger in size than ε₂ in both, and no such range is 0.05 eV wide. Within that stretch it comes nearest at 1.12 eV, where ε is −0.51 + 44i across c and 3.6 + 52i along c."]}, "run_times": {"this_property": ["r²SCAN single point with independent-particle optics (6 atoms, 324 k-points, 162-point k-mesh for the optics, 164 bands, k·p interpolation between the k-points, spin-polarised): 2.6 min on 4 vCPUs (AMD EPYC)."]}}